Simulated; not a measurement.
{"formula": "Ga5As3Se3", "space_group": "Pmm2", "property": "point defect", "of": {"defect": "As vacancy", "site_is_one_of": [["As", "1c", 0.5, 0, 0.2541], ["As", "2g", 0, 0.1718, 0.7573]]}, "method": {"name": "HSE06 supercell at one k-point, with the atoms held where r²SCAN+rVV10 left them after a search in PBEsol, and corrected for its size", "program": "VASP 6.6.1, with our DFT code for the band gap and the permittivities, and pydefect 0.10.1 for the correction", "known_error": "Seven anion vacancies' levels were 0.5 eV from measured ones on average."}, "notes": ["Charges from +3 to −3 were calculated, in a supercell of 55 atoms whose images lie 9.7 Å apart. There, at one mean-value k-point, away from Γ, VASP relaxed 20 defect structures with PBEsol, and then, with r²SCAN+rVV10, the best at each charge that the defect held. A relaxation stops, often at its first step in the second functional, once it is predicted to gain under 4 meV more in the first or 8 meV in the second, and that gain is counted. One that runs out of steps may have up to 50 meV left. The size correction (after Kumagai and Oba) uses a static permittivity of 11.1 to 12.8 by axis.", "VASP then ran HSE06 on six of the defect's structures and on the perfect cell, with the atoms held. Those are the states that were stable in r²SCAN or might become so, and the hybrid hasn't tested any other charge. The valence-band top is the perfect cell's highest level, moved by r²SCAN's step from its k-point to the true top, and the gap of 1.5 eV is HSE06's by our DFT code."], "caution": "The crystal's structure or ground state is in some doubt; see the notes after the results.", "values": {"host_band_gap_eV": 1.47, "stable_charges": [1, -1, -2], "further_charges_may_be_stable": true, "transition_levels": [{"charges": "+1/-1", "above_valence_band_eV": 0.63, "below_conduction_band_eV": 0.84}, {"charges": "-1/-2", "above_valence_band_eV": 1.39, "below_conduction_band_eV": 0.08}]}, "structure": {"cell": {"a": 3.932, "b": 11.768, "c": 5.62}, "sites": [["Ga", "1a", 0, 0, 0], ["Ga", "2g", 0, 0.3419, 0.0079], ["Ga", "2h", 0.5, 0.1695, 0.5033], ["As", "1c", 0.5, 0, 0.2541], ["As", "2g", 0, 0.1718, 0.7573], ["Se", "1b", 0, 0.5, 0.7553], ["Se", "2h", 0.5, 0.3454, 0.2768]], "relaxed_in": "r²SCAN+rVV10", "starting_structure": "a calculated one, made by putting other elements into a structure from the Materials Project or the Crystallography Open Database and relaxing it with the learned potential PET-OMat"}, "ground_state": {"method": "r²SCAN+rVV10", "program": "our DFT code", "energy_above_hull_meV_per_atom": 7, "magnetic_order": "none"}, "notes_on_the_results": {"notes": ["As the Fermi level rises through the gap, the defect's charge seems to go from +1 to −1, then −2. (+1/−1) lies 0.63 eV above the valence-band top and 0.84 eV below the conduction-band bottom. It takes more than one electron at once, but there the charge 0 lies 0.06 eV higher, so near that a negative U isn't shown. (−1/−2) lies 1.39 eV above the valence-band top and 0.08 eV below the conduction-band bottom.", "Counting from the valence-band top, the study from r²SCAN+rVV10's energies, in the same gap, has (+1/−1) at 0.48 eV; (−1/−2) at 1.25 eV; (−2/−3) at 1.37 eV.", "At a charge of +1, its 4 nearest Ga (at first 2.44 Å away) move by up to 0.5 Å outwards and 0.5 Å inwards. At a charge of −1, its 4 nearest Ga (at first 2.44 Å away) move about 0.4 Å inwards. At a charge of −2, with one unpaired electron and 44% of the atoms' spin on two Ga, its 4 nearest Ga (at first 2.44 Å away) move by 0.3 to 0.7 Å inwards.", "It didn't settle on every site, so a lower one may have been missed. That near the conduction-band bottom, and at so high a charge, (−1/−2) may not lie in the gap at all, given the error of the correction for the cell's size. Not every starting structure settled in the search for a distortion that traps a hole at a charge of −1, so a lower state at a charge of 0 may have been missed.", "The study in r²SCAN has these doubts, which the hybrid hasn't tested. With the Fermi level at the valence-band top, Se on As's site and a distant vacancy of Se together cost 1.6 eV less, so there this vacancy may turn into such a pair. A separate search, for the crystal's doping limits, found this defect lower, with a formation energy at the valence-band top of 3.42 eV at a charge of −1 and 5.42 eV at −3, though perhaps on another site. So a stable charge or a level may be missing or wrong here.", "The remaining notes are on the crystal's structure and ground state.", "At its size, the gap in r²SCAN+rVV10 is typically 20 to 40% too narrow, by our tests, and can be under half the real one."]}, "run_times": {"this_property": ["Our DFT code, r²SCAN single point, 2 runs (11 atoms): 19 s (32 k-points) and 36 s (140 k-points) on 4 vCPUs (AMD EPYC).", "Our DFT code, r²SCAN single point with band energies (11 atoms, 100 k-points, bands at 118 k-points): 21 s on 16 vCPUs (AMD EPYC).", "Our DFT code, r²SCAN single point with band energies (11 atoms, 100 k-points, bands at 26 k-points): 25 s on 4 vCPUs (AMD EPYC).", "Our DFT code, HSE06 single point with band energies (11 atoms, 64 k-points, bands at 1 k-point): 3.2 min on 16 vCPUs (Intel Xeon).", "Our DFT code, r²SCAN single point with band energies (11 atoms, 72 k-points, bands at 4 k-points): 24 s on 4 vCPUs (Intel Xeon).", "Our DFT code, r²SCAN DFPT Γ-point phonons, permittivity and Born charges with their ground state (11 atoms, 100 k-points, further k-points of its own for the field's response): 3.0 min on 16 vCPUs (Intel Xeon).", "pydefect, finite-size charge corrections, 27 runs: 2 to 4 s each on 4 vCPUs, summing to 63 s.", "Its runs, timed or not, include those on the perfect crystal, and the semilocal search for the defect's structures."]}}